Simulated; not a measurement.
{"material": "amorphous Sb₂₀Te₄₃Se₃₇", "nominal_atomic_percent": {"Sb": 20.0, "Se": 37.0, "Te": 43.0}, "how_its_cells_were_made": "A learned potential (a NEP) cooled 6 melts of about 100 atoms (starting temperature 1200 K) at 0.7 K/ps, under 0.3 GPa, and another, PET-MAD, annealed them. VASP, in r²SCAN+rVV10 without spin, then relaxed each glass's atoms and volume at 0 K. The melts were cooled under a load, which was chosen to bring six trial glasses near their measured densities. So fast a quench leaves more disorder than a real glass has, and the composition may really crystallise or unmix.", "cell": "Number 4 of 6. One cell's values scatter about the glass's.", "atoms_in_the_cell": {"Sb": 20, "Se": 37, "Te": 43}, "structure": {"method": "A learned potential's quench, last relaxed in r²SCAN+rVV10 by our DFT code.", "cubic_cell_side_angstrom": 14.92, "positions_angstrom": {"Sb": [[11.51, 9.85, 5.67], [5.58, 4.92, 5.93], [6.52, 7.34, 8.69], [8.68, 13.65, 3.72], [4.43, 1.83, 12.5], [2.73, 5.37, 10.24], [6.94, 8.18, 5.05], [11.05, 6.39, 3.99], [3.14, 13.81, 9.68], [9.77, 4.55, 0.11], [0.48, 8.23, 10.34], [5.08, 10.46, 10.63], [11.71, 9.39, 10.08], [3.47, 12.99, 13.34], [12.01, 13.54, 5.8], [7.66, 13.9, 8.22], [11.22, 6.07, 8.0], [4.83, 10.95, 6.85], [13.14, 5.96, 14.33], [8.14, 2.65, 7.63]], "Se": [[3.02, 4.59, 5.96], [9.49, 5.74, 10.16], [12.98, 7.2, 10.64], [14.29, 6.09, 1.72], [6.92, 2.58, 12.7], [10.11, 8.44, 8.21], [12.43, 3.17, 10.35], [13.46, 10.29, 8.35], [5.43, 7.67, 3.01], [6.49, 2.45, 5.58], [3.76, 1.89, 9.81], [5.5, 14.85, 14.9], [12.17, 3.63, 0.34], [6.91, 1.17, 9.39], [4.73, 7.75, 10.49], [1.44, 6.59, 12.12], [6.03, 11.56, 14.42], [14.07, 14.19, 8.78], [11.13, 14.55, 3.54], [6.79, 10.55, 8.62], [3.83, 4.3, 12.97], [10.81, 6.97, 0.07], [8.8, 4.77, 2.61], [5.22, 13.45, 11.18], [1.35, 6.78, 8.41], [9.61, 5.47, 6.0], [9.24, 0.36, 6.7], [5.94, 4.72, 8.51], [13.3, 11.59, 4.62], [6.87, 10.79, 5.0], [11.16, 14.88, 10.49], [10.08, 8.81, 3.71], [8.92, 11.92, 1.82], [1.53, 13.94, 11.77], [4.84, 7.87, 6.68], [9.96, 11.91, 6.19], [3.01, 11.04, 9.19]], "Te": [[1.15, 14.3, 7.08], [8.77, 11.91, 12.3], [14.59, 11.98, 10.01], [6.37, 11.38, 2.15], [0.99, 9.4, 5.27], [2.99, 10.71, 1.74], [7.61, 8.51, 12.12], [5.06, 13.84, 6.88], [1.3, 13.62, 0.74], [10.26, 12.57, 10.05], [12.51, 0.18, 12.76], [13.88, 10.23, 1.5], [1.19, 8.02, 1.48], [14.51, 0.98, 0.51], [8.05, 0.27, 12.82], [12.62, 2.13, 7.97], [3.48, 0.48, 1.43], [14.88, 3.54, 7.37], [1.41, 2.73, 10.42], [2.64, 11.5, 4.36], [2.17, 7.29, 4.0], [9.92, 9.6, 13.38], [13.25, 7.14, 5.86], [1.44, 2.85, 14.34], [5.64, 5.72, 14.78], [4.92, 9.22, 14.35], [4.64, 3.37, 2.56], [2.26, 4.38, 1.7], [14.1, 4.58, 4.94], [0.16, 14.32, 4.47], [0.89, 2.0, 3.67], [9.91, 0.68, 14.77], [2.63, 10.22, 13.01], [7.45, 5.84, 12.6], [3.44, 2.01, 4.99], [9.9, 2.53, 3.43], [12.95, 12.33, 13.2], [7.95, 1.09, 2.04], [12.24, 12.55, 0.97], [13.82, 9.25, 13.86], [7.3, 7.7, 1.21], [4.48, 14.35, 3.9], [9.95, 3.32, 10.81]]}}, "density": {"method": "The volume that VASP's r²SCAN+rVV10 gave after the learned potential's quench.", "known_error": "It was about 4% under the measured density in 32 chalcogenide glasses and films.", "g_per_cm3": 5.42}, "thermal_conductivity": {"method": "Calculated by the harmonic theory of Allen and Feldman, in r²SCAN+rVV10 without spin, by our plane-wave PAW DFT code. That relaxed the cell's atoms again at its volume, to 0.003 eV/Å, and found its force constants by perturbation theory, at 300 eV and Γ. They were interpolated to 4×4×4 wavevectors. The long-ranged forces of the Born charges are left out in this cell, where the filled and empty levels at that k-point, which may be a defect's, lie within 0.5 eV, and the levels there are smeared by 0.05 eV. A mode's diffusivity sums its couplings to the others by the heat flux, and we gave that sum's delta function a Gaussian's standard deviation of 0.28 meV, which is four spacings of the lower half of the modes. The modes have Bose–Einstein statistics, and the structure is frozen at every temperature. Anharmonicity, the long free paths of sound waves, any electrons' heat and a film's interfaces are left out.", "known_error": "It usually reads low, and it failed its check on changes. For about 35 chalcogenide glasses and films at room temperature, it gave a median of about 0.75 of the measured value, and 0.6 to 1.15 for eight in ten. Most bulk selenides read about 0.7, as did Ge₂Sb₂Te₅, the best-measured film, while one laboratory's films and two Te-rich glasses mostly read high. It followed the changes among bulk Ge–Ga–Se glasses, but among like tellurides it did worse than assuming none. Other temperatures are unchecked, and many such glasses soften or crystallise below 600 K.", "cautions": ["Some of these results are doubtful; see the notes after them."], "at_300_k_w_per_m_k": 0.156, "along_x_y_and_z_at_300_k_w_per_m_k": [0.131, 0.184, 0.154], "by_temperature_w_per_m_k": {"100 K": 0.146, "150 K": 0.152, "200 K": 0.154, "250 K": 0.155, "300 K": 0.156, "400 K": 0.157, "500 K": 0.157, "600 K": 0.157}, "notes_on_the_results": {"cautions": ["In this cell, some interpolated modes away from Γ are imaginary, and are left out."]}}, "run_times": ["r²SCAN+rVV10 relaxation, perturbation theory and Allen–Feldman sums in our DFT code (100 atoms): 3,035 s on 16 vCPUs (AMD EPYC)."]}